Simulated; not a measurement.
{"formula": "ScGa7N8", "space_group": "Cm", "property": "point defect", "of": {"defect": "Mg on Sc's site"}, "method": {"name": "DD-RSH-CAM supercell at one k-point, with the atoms relaxed from where r²SCAN left them after a search in PBEsol, and corrected for its size, with r²SCAN's changes of energy in a larger supercell of 128 atoms", "program": "VASP 6.6.1, with our DFT code for the band gap and the permittivities, and pydefect 0.10.1 for the correction", "known_error": "Four deep acceptors' levels were 0.4 to 1.2 eV deeper than measured; those tests had no larger supercell and no relaxation in the hybrid."}, "notes": ["Charges from +1 to −1 were calculated, in a supercell of 64 atoms whose images lie 10.0 Å apart. There, at one mean-value k-point, away from Γ, VASP relaxed eleven defect structures with PBEsol, and then, with r²SCAN, the best at each charge that the defect held. A relaxation stops, often at its first step in the second functional, once it is predicted to gain under 4 meV more in the first or 8 meV in the second, and that gain is counted. One that runs out of steps may have up to 50 meV left. The size correction (after Kumagai and Oba) uses a static permittivity of 10.1 to 11.2 by axis.", "Only the nearest neighbours are listed, so longer bonds may be left out.", "The remaining notes are on the crystal's structure and ground state.", "The gap in r²SCAN is typically 20 to 30% too narrow, by our tests."], "structure": {"cell": {"a": 10.434, "b": 6.445, "c": 7.64, "beta": 133}, "sites": [["Sc", "2a", 0, 0, 0], ["Ga", "2a", 0.0884, 0, 0.6671], ["Ga", "2a", 0.504, 0, 0.0043], ["Ga", "2a", 0.5812, 0, 0.6645], ["Ga", "4b", 0.2518, 0.2526, 0.5012], ["Ga", "4b", 0.338, 0.248, 0.1709], ["N", "2a", 0.1984, 0, 0.9997], ["N", "2a", 0.2771, 0, 0.6679], ["N", "2a", 0.6937, 0, 0.0023], ["N", "2a", 0.7623, 0, 0.6538], ["N", "4b", 0.027, 0.2599, 0.1763], ["N", "4b", 0.4406, 0.2518, 0.5021]], "relaxed_in": "r²SCAN", "starting_structure": "an ordered model of a disordered alloy, made by putting other elements into a structure from the Materials Project or the Crystallography Open Database and relaxing it with the learned potential PET-OMat"}, "values": {"host_band_gap_eV": 3.76, "stable_charges": [0, -1], "further_charges_may_be_stable": true, "transition_levels": [{"charges": "0/-1", "above_valence_band_eV": 0.92, "below_conduction_band_eV": 2.84}], "capture_of_a_carrier": {"charge_before": 0, "captures": "electron", "zero_phonon_line_eV": 2.84, "relaxation_energy_eV": 0.72, "mean_phonon_energy_meV": 58, "huang_rhys_factor": 12.5, "classical_barrier_to_nonradiative_capture_eV": 1.56, "emission_peak_if_radiative_eV": 2.12, "emission_width_at_300_K_eV": 0.53}}, "ground_state": {"method": "r²SCAN", "program": "our DFT code", "energy_above_hull_meV_per_atom": 71, "magnetic_order": "none"}, "notes_on_the_results": {"notes": ["VASP then relaxed the perfect cell and four of the defect's structures in DD-RSH-CAM, on the same lattice. The perfect cell's atoms moved by up to 0.01 Å, which gained 0.01 eV, and the defect's structures were given the same moves beforehand. The valence-band top is the perfect cell's highest level, moved by r²SCAN's step from its k-point to the true top, and the gap of 3.8 eV is DD-RSH-CAM's by our DFT code. DD-RSH-CAM's share of exact exchange falls from 100% at short range to 18% at long range, which is the inverse of the crystal's electronic permittivity, and is half way between at 0.3 Å.", "With r²SCAN, VASP also relaxed the states that are stable or nearly so in a larger supercell, of 128 atoms whose images lie 12.3 Å apart, and corrected them likewise. That changed their energies by −0.01 eV at 0 and −0.03 eV at −1. DD-RSH-CAM wasn't run in that cell, and its energies at those charges are given the same changes.", "As the Fermi level rises through the gap, the defect's charge goes from 0 to −1. (0/−1) lies 0.92 eV above the valence-band top and 2.84 eV below the conduction-band bottom. No positive state was found to be stable in the gap (but no starting structure put a second hole into the first one's distortion).", "Counting from the valence-band top, the study from r²SCAN's energies, in HSE06's gap of 3.4 eV, has (0/−1) at 0.68 eV. That puts (0/−1) 2.70 eV below HSE06's conduction-band bottom. That study's energy at a charge of 0 isn't plain r²SCAN's, whose self-interaction tends to spread a carrier. The trapped hole's energy is taken from its orbital, as calculated in the same structure without that carrier.", "At a charge of −1, it has 4 N at 2.02 to 2.04 Å, where Sc had 4 N at 2.03 to 2.07 Å. At a charge of 0, with one unpaired electron and 63% of the atoms' spin on one N, it has 4 N at 1.99 to 2.19 Å, where Sc had 4 N at 2.03 to 2.07 Å.", "The defect's own relaxation in DD-RSH-CAM gained 0.06 eV at 0 and 0.01 eV at −1. With self-interaction taken out, the study in r²SCAN traps a hole 0.68 eV from the valence-band top, at a charge of 0. Methods can differ by half an eV or more on such a carrier, even on one structure.", "At a charge of 0 the defect can capture an electron from the conduction-band bottom, which frees 2.84 eV. The atoms then move, by 1.7 amu^½ Å in mass-weighted distance, and give 0.72 eV to phonons, so the emission peaks at 2.12 eV. Of that relaxation, 0.16 eV is the correction for the cell's size, mostly for the ions' polarisation beyond it. The motion and its forces are only those within the cell. By the forces that set off that motion, the phonons' mean energy is 58 meV, and so the Huang–Rhys factor is 12. That makes the band 0.48 eV wide at half its height in the cold, and 0.53 eV at 300 K. The two states' parabolas cross 1.6 eV up, which is the classical barrier to capture without light. Any error in DD-RSH-CAM's gap passes into these energies. Stiff modes rule the phonons' mean energy, so the Huang–Rhys factor is a lower bound. This hybrid's light wasn't checked against measurement.", "These further numbers aren't settled. A state at a charge of +1 isn't counted, since a carrier is held only weakly or loosely, and a distortion that wasn't calculated might trap it. If it is counted, then by DD-RSH-CAM's own states, at +1, 0 and −1, the uncounted state at a charge of +1 misses being stable by 0.15 eV. The energy of so spread a hole depends on the cell. At its one k-point, the perfect crystal's highest filled level lies 0.09 eV below the valence-band top, and the hole gains up to 0.35 eV by exchange with itself."]}, "run_times": {"this_property": ["Our DFT code, r²SCAN DFPT permittivity and Born charges with their ground state (16 atoms, 96 k-points, further k-points of its own for the field's response): 75 s on 4 vCPUs (AMD EPYC 9R45).", "Our DFT code, RPA@r²SCAN dielectric matrix at one q-point with its ground state (16 atoms, 3 k-points, 784 empty bands, 150 eV screening cutoff): 13 s on 16 vCPUs (AMD EPYC).", "Our DFT code, DD-RSH-CAM single point (16 atoms, 45 k-points): 45 s on 16 vCPUs (AMD EPYC).", "Our DFT code, DD-RSH-CAM's screened stand-in single point with band energies (16 atoms, 45 k-points, bands at 5 k-points): 69 s on 16 vCPUs (AMD EPYC).", "Our DFT code, r²SCAN single point (16 atoms, 45 k-points): 11 s on 4 vCPUs (Intel Xeon 6975P-C).", "Our DFT code, HSE06 single point with band energies (16 atoms, 45 k-points, bands at 5 k-points): 92 s on 16 vCPUs (AMD EPYC).", "Our DFT code, r²SCAN single point with band energies (16 atoms, 100 k-points, bands at 4 k-points): 21 s on 4 vCPUs (AMD EPYC).", "Our DFT code, r²SCAN DFPT Γ-point phonons, permittivity and Born charges with their ground state (16 atoms, 96 k-points, further k-points of its own for the field's response): 2.6 min on 4 vCPUs (AMD EPYC 9R45).", "pydefect, finite-size charge corrections, 23 runs: 2 to 4 s each on 4 vCPUs, summing to 55 s.", "Its runs, timed or not, include those on the perfect crystal, and the semilocal search for the defect's structures."]}}